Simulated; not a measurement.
{"formula": "RbK2LuV2O8", "space_group": "P-3m1", "property": "band gap under pressure", "method": {"name": "r²SCAN, from cells of slightly less and more volume with the shape and atoms relaxed, at 0 K", "program": "dft", "known_error": "In our tests of r²SCAN on nine mostly stiff crystals without moments, the gap's dE/d ln V was on average 1.0 eV from the measured one and its dE/dP 7 meV per GPa, though a soft crystal's error per GPa can be many times that."}, "notes": ["The remaining notes are on the crystal's structure and ground state.", "In a chromate or an alkali metal's vanadate, the gap in r²SCAN can be too wide, as four were by 15 to 23% in our tests."], "caution": "Some of these results are doubtful; see the notes after them.", "values": {"gap_slope_with_pressure_meV_per_GPa": 6.3, "gap_slope_with_log_volume_eV": -0.33, "least_direct_gap_slope_with_log_volume_eV": 0.18, "hydrostatic_bulk_modulus_GPa": 52.1}, "structure": {"cell": {"a": 5.884, "c": 7.593}, "sites": [["Rb", "1a", 0, 0, 0], ["K", "2d", "1/3", "2/3", 0.311], ["Lu", "1b", 0, 0, 0.5], ["V", "2d", "1/3", "2/3", 0.7514], ["O", "2d", "1/3", "2/3", 0.9685], ["O", "6i", 0.174, 0.826, 0.6711]], "relaxed_in": "r²SCAN", "starting_structure": "a calculated one from the Materials Project"}, "ground_state": {"method": "r²SCAN", "program": "dft", "energy_above_hull_meV_per_atom": 0, "band_gap_eV": 3.8, "magnetic_order": "none"}, "notes_on_the_results": {"notes": ["With 2% less and more volume (steps of 0.02 in ln V), and the shape and atoms relaxed, the pressure changes by +1.10 and −0.98 GPa, which is a bulk modulus of 52.1 GPa. Each 1% of volume changes a by 0.25% and c by 0.49%.", "The r²SCAN gap changes by +7 meV when squeezed and by −6 meV when stretched, so dE/d ln V is −0.33 eV and dE/dP is 6.3 meV per GPa.", "The least direct gap changes by −3 meV when squeezed and by +4 meV when stretched, so its dE/d ln V is 0.18 eV and its dE/dP is −3.5 meV per GPa.", "A slope of under 1 eV in the volume is within the method's error, so even its sign is unsure."]}, "run_times": {"this_property": ["r²SCAN relaxation in a fixed cell, 7 runs (14 atoms, 240 k-points): from 7 s (4 steps) to 24 s (5 steps) on 16 vCPUs, summing to 98 s.", "r²SCAN single point with band energies, 3 runs (14 atoms, 48 k-points, bands at 35 k-points): 16 to 23 s each on 4 vCPUs (Intel Xeon), summing to 56 s.", "Together these used 30 vCPU-minutes."]}}